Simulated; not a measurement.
{"formula": "Co2CrGe", "space_group": "Fm-3m", "property": "magnetocrystalline anisotropy and orbital moments", "method": {"name": "r²SCAN with spin–orbit coupling, by second variation with a local stand-in for r²SCAN's exchange–correlation kernel in the spins' response", "program": "dft", "known_error": "We haven't tested its orbital moments against measurements."}, "notes": ["These values belong to the calculated collinear order, which may well not be the real one, and another order would have others.", "Orbital moments are means over a site's atoms, within atomic spheres, in second variation, and positive where parallel to the atom's spin.", "The finest k-mesh has 729 points, with 39 empty bands and a smearing of 0.1 eV.", "The remaining notes are on the crystal's structure and ground state.", "r²SCAN can give a metal moments that are too large, or that the real one lacks, and can choose the wrong order."], "structure": {"cell": {"a": 5.688}, "sites": [["Co", "8c", 0.25, 0.25, 0.25], ["Cr", "4a", 0, 0, 0], ["Ge", "4b", 0.5, 0.5, 0.5]], "relaxed_in": "r²SCAN", "starting_structure": "a calculated one from the Open Quantum Materials Database"}, "values": {"anisotropy_constant_MJ_per_m3": null, "spin_magnetisation_T": 1.01, "orbital_moments_μB": {"spins along a": {"Co": 0.019, "Cr": -0.011}}}, "ground_state": {"method": "r²SCAN", "program": "dft", "energy_above_hull_meV_per_atom": 0, "magnetic_order": "ferromagnetic"}, "notes_on_the_results": {"notes": ["Spin–orbit coupling is added to the collinear state by second variation. In r²SCAN the spin moments within atomic spheres are Co 0.98, Cr 2.16, Ge −0.04 μB.", "The crystal and its order are cubic, so to second order in the coupling no direction is favoured. The fourth-order constant that is left isn't calculated. In a metal it is usually some hundredths of a MJ/m³, but can be much more where an atom has a large orbital moment."]}, "run_times": {"this_property": ["r²SCAN single point with force-theorem magnetic anisotropy (4 atoms, 9×9×9 k-mesh, spin-polarised): 13 s on 4 vCPUs (AMD EPYC)."]}}